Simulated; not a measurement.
{"formula": "Ca2FeAlPO3", "space_group": "P4/nmm", "property": "pair of antisites", "of": {"defect": "Al and Ca on each other's sites", "charge": 0}, "method": {"name": "r²SCAN supercell, relaxed in a fixed cell", "program": "dft", "known_error": "It wasn't checked against measurement; in our tests larger cells changed it by up to 0.52 eV, and may change it by more where the two atoms aren't neighbours or leave their sites."}, "notes": ["Two nearby atoms of unlike elements, from among Al, Ca and Fe, were exchanged in an antiferromagnetic supercell of 128 atoms that repeats every 10.5 Å, and all atoms were relaxed in the fixed cell.", "An element's sites are numbered in the order in which the structure lists them.", "The remaining notes are on the crystal's structure and ground state.", "In square sheets of Fe in tetrahedra, r²SCAN gives moments that are too large, and often a gap. Real crystals with such sheets are mostly metals, with smaller moments or, as in FeSe and LiFeAs, no magnetic order.", "r²SCAN can give a metal moments that are too large, or that the real one lacks, and can choose the wrong order."], "caution": "The crystal's structure or ground state is in some doubt; see the notes after the results.", "structure": {"origin_choice": 2, "cell": {"a": 3.694, "c": 15.001}, "sites": [["Ca", "2c", 0.25, 0.25, 0.1929], ["Ca", "2c", 0.25, 0.25, 0.4169], ["Fe", "2a", 0.75, 0.25, 0], ["Al", "2c", 0.25, 0.25, 0.6869], ["P", "2c", 0.25, 0.25, 0.9121], ["O", "2c", 0.25, 0.25, 0.5673], ["O", "4f", 0.75, 0.25, 0.2918]], "relaxed_in": "r²SCAN", "starting_structure": "a calculated one from the Materials Cloud three-dimensional crystals database, as copied in the data set Massive Atomic Diversity"}, "values": {"energy_to_exchange_two_nearby_atoms_eV": 4.27}, "ground_state": {"method": "r²SCAN", "program": "dft", "energy_above_hull_meV_per_atom": 0, "magnetic_order": "antiferromagnetic"}, "notes_on_the_results": {"notes": ["The cheapest pair is Al–Ca1 (3.18 Å), whose exchange takes 4.27 eV.", "The mean distance to the atoms that were nearest to each site goes from 1.86 to 2.15 Å with Ca on Al's site (5 O) and from 2.37 to 1.85 Å with Al on Ca1's site (4 O). The distances that shorten by 0.4 Å or more, to under 3.6 Å, are 4 Al–O from 2.37 to 1.85 Å, 1 Al–Al from 3.18 to 2.77 Å and 2 O–P from 3.57 to 3.02 Å. In all, 1 Al and 2 O move by 0.7 Å.", "A learned potential (PET-OMat) finds the crystal itself ready to distort, which may be its own error, so DFT started from the undistorted crystal. Other minima weren't looked for, and one may be lower. Also relaxed: Al–Ca2 (3.03 Å), 0.12 eV higher; Al–Ca2 (3.05 Å), 0.21 eV higher; Al–Ca1 (3.17 Å), 0.24 eV higher; Al–Fe (5.05 Å), 0.39 eV higher; Ca1–Fe (3.43 Å), 2.73 eV higher; Ca2–Fe (6.52 Å), 3.16 eV higher; Ca2–Fe (7.49 Å), 3.18 eV higher. Part of that comparison is only on the relaxation's coarser k-points.", "The remaining notes are on the crystal's structure and ground state.", "In its magnetic order, a distortion strains the crystal by up to 0.3%, which is averaged out in the structure that is given."]}, "run_times": {"this_property": ["The learned potential PET-OMat, relaxations of a supercell with an antisite pair (128 atoms, 8 defect positions): 59 s on 16 vCPUs (Intel Xeon).", "r²SCAN relaxation in a fixed cell, 9 runs (128 atoms, 8 k-points, spin-polarised): from 3.0 min (5 steps) to 7.5 min (12 steps) on 16 vCPUs (AMD EPYC), summing to 47 min.", "r²SCAN single point, 12 runs (spin-polarised): from 14 s (32 atoms, 32 k-points) to 7.4 min (128 atoms, 30 k-points) on 16 vCPUs (AMD EPYC), summing to 33 min.", "Together these used 21 vCPU-hours.", "Its runs, timed or not, include those on the perfect crystal."]}}